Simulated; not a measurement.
{"series": "Si in place of Ti at the grain boundaries of TiSi2 (C54)", "what_changes": "the boundary", "about": "These values are gathered from the members' own records, and the series may have further members that aren't given here. A pair of members is compared in the methods that have both. The methods disagree on it if two put it in opposite orders, each by more than any stated margin, and it's otherwise too close to tell if one is within that margin. Signs are counted likewise. A percentage is null where the mean size is within the margin. Agreement between methods doesn't show that they're right.", "quantities": [{"quantity": "segregation energy, in eV: the guest's lowest form at the boundary less its lowest in the bulk, so negative where it's bound", "methods_and_checks": ["r²SCAN relaxations, from a learned potential's search, with the other methods as single points on those structures, scaled to their own lattices. They're at 0 K, with one guest in a small periodic cell. A guest is kept to its named sort of site, in the bulk too, though it may prefer another. In our tests on 6 cases in conducting compounds, twice the area moved the lowest segregation energy by 0.03 eV on average (3% of the mean size, and at most 0.05 eV), and the change in the work of separation by 0.02 eV on average (2% of the mean size, and at most 0.03 eV). Harder searches on other potentials found a form over 0.05 eV lower, in the bulk or at the boundary, in 1 of 20 random cases, and on the faces in 1 of 20. The wider cells were of NiAl, RuAl and TiN, the searches were in those, ZrN and TaN, and neither had a silicide or an antisite. Too few measurements could be compared to pass or fail our segregation energies in conducting compounds. Against the only one, a loosely measured free energy in NiAl, r²SCAN bound the guest too strongly, by 438% of the measured size."], "members": [{"member": "(011) twin boundary", "r²SCAN": -0.84, "PBEsol": -0.8, "RPBE": -0.79}, {"member": "(101) twin boundary", "r²SCAN": -0.54, "PBEsol": -0.48, "RPBE": -0.52}, {"member": "(131) twin boundary", "r²SCAN": -1.22, "PBEsol": -1.17, "RPBE": -1.17}, {"member": "(113) twin boundary", "r²SCAN": -2.35, "PBEsol": -2.15, "RPBE": -2.1}], "agreement": {"margin": 0.05, "all methods": {"on_each_member's_sign": {"agree": 4, "disagree": 0}, "on_each_pair's_order": {"agree": 6, "disagree": 0}}, "PBEsol against r²SCAN": {"on_each_member's_sign": {"agree": 4, "disagree": 0}, "on_each_pair's_order": {"agree": 6, "disagree": 0}, "mean_difference": 0.0875, "mean_absolute_difference_as_percent_of_the_mean_size": 7.1, "mean_absolute_difference_in_changes_between_members_as_percent_of_their_mean_size": 8.4}, "RPBE against r²SCAN": {"on_each_member's_sign": {"agree": 4, "disagree": 0}, "on_each_pair's_order": {"agree": 6, "disagree": 0}, "mean_difference": 0.0925, "mean_absolute_difference_as_percent_of_the_mean_size": 7.5, "mean_absolute_difference_in_changes_between_members_as_percent_of_their_mean_size": 11.9}}}, {"quantity": "change in the ideal work of separation, in eV for each guest, when the boundary is parted into two free faces, with the guest in its lowest form on or just under either face", "methods_and_checks": ["r²SCAN relaxations, from a learned potential's search, with the other methods as single points on those structures, scaled to their own lattices. They're at 0 K, with one guest in a small periodic cell. A guest is kept to its named sort of site, in the bulk too, though it may prefer another. In our tests on 6 cases in conducting compounds, twice the area moved the lowest segregation energy by 0.03 eV on average (3% of the mean size, and at most 0.05 eV), and the change in the work of separation by 0.02 eV on average (2% of the mean size, and at most 0.03 eV). Harder searches on other potentials found a form over 0.05 eV lower, in the bulk or at the boundary, in 1 of 20 random cases, and on the faces in 1 of 20. The wider cells were of NiAl, RuAl and TiN, the searches were in those, ZrN and TaN, and neither had a silicide or an antisite. Too few measurements could be compared to pass or fail our changes to cohesion in conducting compounds. r²SCAN had the right sign for 0 of 2 guests that mechanical tests find to strengthen NiAl's boundaries, or for 2 of 2 with the guest left where the cut finds it. No other compound was checked."], "members": [{"member": "(011) twin boundary", "note": "Relaxed again without the guest, the host of the lowest form on the faces ends in another form, 0.18 eV below the clean parted cell in r²SCAN. The guest's energies there count from that host. If it takes that form only once the guest has gone, they're too high by as much.", "r²SCAN": -2.67, "PBEsol": -2.53, "RPBE": -2.44}, {"member": "(101) twin boundary", "note": "The host's moves on the faces count from a stored cell, which moves by up to 0.6 Å with no guest. In r²SCAN, on the faces, the cell without the guest is magnetic, which may be an artefact.", "r²SCAN": -2.75, "PBEsol": -2.37, "RPBE": -2.49}, {"member": "(131) twin boundary", "r²SCAN": -1.98, "PBEsol": -1.84, "RPBE": -1.74}, {"member": "(113) twin boundary", "note": "So its faces are metastable, and the value of a guest that disturbs them is unsure by up to about 0.5 eV. ", "r²SCAN": -1.94, "PBEsol": -1.89, "RPBE": -1.85}], "agreement": {"margin": 0.05, "all methods": {"on_each_member's_sign": {"agree": 4, "disagree": 0}, "on_each_pair's_order": {"agree": 4, "disagree": 1, "too_close_to_tell": 1}}, "PBEsol against r²SCAN": {"on_each_member's_sign": {"agree": 4, "disagree": 0}, "on_each_pair's_order": {"agree": 4, "disagree": 1, "too_close_to_tell": 1}, "mean_difference": 0.177, "mean_absolute_difference_as_percent_of_the_mean_size": 7.6, "mean_absolute_difference_in_changes_between_members_as_percent_of_their_mean_size": 31.7}, "RPBE against r²SCAN": {"on_each_member's_sign": {"agree": 4, "disagree": 0}, "on_each_pair's_order": {"agree": 4, "disagree": 0, "too_close_to_tell": 2}, "mean_difference": 0.205, "mean_absolute_difference_as_percent_of_the_mean_size": 8.8, "mean_absolute_difference_in_changes_between_members_as_percent_of_their_mean_size": 16.7}}}]}